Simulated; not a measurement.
{"formula": "ZnInAlO4", "space_group": "Cmcm", "property": "point defect", "of": {"defect": "F on O's site", "site": ["O", "8f", 0, 0.2409, 0.5213]}, "method": {"name": "r²SCAN supercell at one k-point, searched from several starting structures in PBEsol, corrected for its size, and set against HSE06's band edges", "program": "VASP 6.6.1, with our DFT code for the band edges and the permittivity, and pydefect 0.10.1 for the correction", "known_error": "Twenty donors' levels were 0.15 eV from measured ones on average, but the seven deeper than 0.1 eV were 0.4 off and the worst 1.4; formation energies were 0.5 eV off for Schottky and Frenkel pairs, nearly all in halides, and a like calculation of neutral oxygen vacancies was 0.8 eV off."}, "notes": ["Charges from +1 to −1 were calculated, in a supercell of 84 atoms whose images lie 9.7 Å apart. There, at one mean-value k-point, away from Γ, VASP relaxed eleven defect structures with PBEsol, and then, with r²SCAN, the best at each charge that the defect held. A relaxation stops, often at its first step in the second functional, once it is predicted to gain under 4 meV more in the first or 8 meV in the second, and that gain is counted. One that runs out of steps may have up to 50 meV left. The size correction (after Kumagai and Oba) uses a static permittivity of 8.0 to 18.5 by axis. Of two sites it is on the one that is lowest at a charge of +1, by 0.15 eV in PBEsol. Its other charges were started only there, and on another site its levels may differ.", "The remaining notes are on the crystal's structure and ground state.", "The gap of an oxide of Zn, Cd, In or tetravalent Sn in r²SCAN is often half the real one."], "caution": "Some of these results are doubtful; see the notes after them.", "values": {"host_band_gap_eV": 3.33, "stable_charges": [1, 0], "transition_levels": [{"charges": "+1/0", "above_valence_band_eV": 3.3, "below_conduction_band_eV": 0.03, "kind": "shallow donor"}], "formation_energy_with_fermi_level_at_valence_band_top_eV": {"+1": -2.25, "0": 1.05}, "formation_energy_with_fermi_level_in_mid_gap_eV": -0.59, "growth_for_these_energies": {"favours_the_defect": "most", "chemical_potentials_from_elements_at_0_K_eV": {"F": -3.86, "O": -3.07}, "in_equilibrium_with": ["the phases into which the crystal would decompose, in its place", "solid In₂O₃ from the Materials Project", "solid ZnO from the Materials Project", "solid ZnAl₂O₄ from the Materials Project", "solid AlF₃ from the Materials Project", "solid InO from Alexandria"]}}, "structure": {"cell": {"a": 5.771, "b": 8.797, "c": 6.348}, "sites": [["Zn", "4c", 0, 0.3353, 0.25], ["In", "4a", 0, 0, 0], ["Al", "4c", 0, 0.6494, 0.25], ["O", "8f", 0, 0.2409, 0.5213], ["O", "8g", 0.2355, 0.5143, 0.25]], "relaxed_in": "r²SCAN", "starting_structure": "a calculated one from the Alexandria database"}, "ground_state": {"method": "r²SCAN", "program": "our DFT code", "energy_above_hull_meV_per_atom": 92, "magnetic_order": "none"}, "notes_on_the_results": {"notes": ["Aligned by the mean electrostatic potential, HSE06's valence-band top lies 0.87 eV below r²SCAN's, and its conduction-band bottom 0.22 eV above r²SCAN's, whose gap is 2.24 eV with the supercell's settings. Unless it is said below, a deep level stays put while those edges move, so its depth changes by that edge's shift.", "The level (+1/0) is shallow: no deeper state of its electron was found by a search that began in PBEsol, and a hydrogen-like model with a calculated band mass of 0.29 free-electron masses binds it by roughly 0.034 eV.", "At a charge of +1, it has 1 Al at 1.78 Å, 1 Zn at 2.11 Å and 1 In at 2.35 Å, where O had 1 Al at 1.74 Å, 1 Zn at 1.91 Å and 1 In at 2.12 Å.", "These energies put the crystal 92 meV per atom above its competing phases of other formulas, so it is taken as level with them, which narrows the chemical potentials' range or fixes them.", "At a charge of −1 the extra electrons spread widely from each of the search's usual starting structures that settled in PBEsol, whose conduction band lies too low. So four distorted starting structures were relaxed again at a k-point where that band lies 0.95 eV higher. None gave a settled structure with those electrons localised in the gap. A DX centre isn't ruled out.", "F₂ and O₂ are taken as no richer than at 1000 K and 1 bar, and all else is at 0 K. With the Fermi level less than 2.25 eV above the valence-band top its energy is below zero, so it would form until it had pushed the Fermi level back. No growth is in equilibrium with so unstable a crystal. Its own atoms' chemical potentials are on average 0.09 eV higher than those that are used, and one element's may be many times that, which would shift the formation energies, but not the levels.", "Only the nearest neighbours are listed, so longer bonds may be left out. HSE06 often makes so wide a gap too narrow, by a few tenths of an eV or, in the widest, by over 2 eV, so levels may lie further from one edge or both than is given, and one just inside the true gap may be missed. The edges' error also passes into the formation energies of charged states, and of those with a shallow or localised carrier."]}, "run_times": {"this_property": ["Our DFT code, r²SCAN single point (14 atoms, 60 k-points): 17 s on 4 vCPUs (Intel Xeon).", "Our DFT code, HSE06 single point (14 atoms, 64 k-points): 25 s on 16 vCPUs (AMD EPYC).", "Our DFT code, r²SCAN single point with band energies (14 atoms, 180 k-points, bands at 4 k-points): 10 s on 4 vCPUs (Intel Xeon 6975P-C).", "Our DFT code, r²SCAN DFPT Γ-point phonons, permittivity and Born charges with their ground state (14 atoms, 90 k-points, further k-points of its own for the field's response): 3.3 min on 4 vCPUs (Intel Xeon Platinum 8375C).", "pydefect, finite-size charge corrections, 13 runs: 2 to 4 s each on 4 vCPUs, summing to 38 s.", "Its runs, timed or not, include those on the perfect crystal, and any on an element, but not those behind its hull of competing phases."]}}